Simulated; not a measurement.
{"formula": "Ca5V3O12(O2)", "space_group": "P6_3/m", "property": "band gap", "method": {"name": "HSE06, without phonons or spin–orbit coupling", "program": "The DFT code, with its own PAW data", "known_error": "We have no test on such magnets, and in our tests on 44 magnetic insulators of 3d metals HSE06 missed the measured gap by 0.7 eV on average."}, "notes": ["The remaining notes are on the crystal's structure and ground state.", "r²SCAN can give a metal moments that are too large, or that the real one lacks, and can choose the wrong order."], "caution": "The crystal's structure or ground state is in some doubt; see the notes after the results.", "structure": {"cell": {"a": 9.866, "c": 6.912}, "sites": [["Ca", "4f", "1/3", "2/3", 0.0026], ["Ca", "6h", 0.2527, 0.0149, 0.25], ["V", "6h", 0.4058, 0.3754, 0.25], ["O", "4e", 0, 0, 0.095], ["O", "6h", 0.1651, 0.6635, 0.25], ["O", "6h", 0.5287, 0.1366, 0.25], ["O", "12i", 0.0883, 0.3421, 0.5548]], "relaxed_in": "r²SCAN", "starting_structure": "a guess, made by putting other elements into another crystal's structure, and relaxing or resizing it with learned potentials"}, "values": {"band_gap_eV": 2.33, "gap_type": null, "least_direct_gap_eV": null, "sizes_of_the_largest_moments_within_atomic_spheres_μB": {"O": 0.35}}, "ground_state": {"method": "r²SCAN", "program": "dft", "energy_above_hull_meV_per_atom": 0, "band_gap_eV": 0.0, "magnetic_order": "ferromagnetic", "kind_of_order_is_decided_in_this_method": false}, "notes_on_the_results": {"notes": ["By itself the majority spin has a gap of 4.62 eV, and the minority spin one of 2.33.", "The band edges were sought over the whole zone, but the least direct gap wasn't.", "HSE06's state is the lowest that the DFT code found in a search among other orbitals, spin states and valences, in the ground state's cell and magnetic order.", "It lies 11 meV per atom below the state that HSE06 reaches without a search, which has no gap.", "Its electrons have less symmetry than the structure, which wasn't relaxed in that state.", "A distortion would probably widen the gap.", "The search can miss a lower state, and doesn't try orders of the charges or orbitals that need a larger cell.", "The gap is from a k-mesh of 36 points, and changes by under 1% on one of 96.", "The structure was relaxed as a metal's, since r²SCAN leaves it no gap.", "The remaining notes are on the crystal's structure and ground state.", "The magnetic order is undecided, since the lowest states are too close to rank with confidence.", "The crystal's O₂ or O₃ groups have unpaired electrons, which r²SCAN spreads into a band. The superoxides of K, Rb and Cs are really insulators (Kováčik et al., 2012, arXiv:1206.1423), and this crystal may well be one too."]}, "run_times": {"this_property": ["HSE06 single point (44 atoms, 36 k-points, spin-polarised): 92 s on 16 vCPUs (Intel Xeon).", "HSE06 search for a lower state of the electrons (44 atoms, 36 k-points, spin-polarised): 13 min on 16 vCPUs (Intel Xeon).", "HSE06 single point with a search for the band edges (44 atoms, 36 k-points, spin-polarised): 2.0 min on 16 vCPUs (Intel Xeon).", "HSE06 single point with a search for the band edges, on a denser k-mesh (44 atoms, 96 k-points, spin-polarised): 8.1 min on 16 vCPUs (Intel Xeon).", "Together these used 6.7 vCPU-hours."]}}